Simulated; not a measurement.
{"material": "amorphous SiO₂/largely crystalline HfO₂ with an oxide layer of 75% Ge and 25% In", "family": "dipole layers between amorphous silica and largely crystalline hafnia", "design": {"dopant": "In", "codopant": "Ge", "share": 75}, "added_cations_1e14_per_cm2": {"Ge": 5.44, "In": 1.81}, "method": "Learned potentials made this structure. NEP89 quenched the two films, and PET-MAD relaxed them, and then, with every mass set to 25 u, melted the middle of the stack at 5000 K, held it at 3200 K for 4.5 ps, cooled it to 1400 K in 9 ps and then to 100 K, and relaxed it. r²SCAN at 500 eV (PAW, Γ point, dipole correction) then relaxed it for up to 12 steps, towards 0.12 eV/Å. Atoms tagged 0 stayed where the potentials put them, and those tagged 2 moved as one body. The undoped stacks' and crystalline oxides' values were calculated beforehand in the DFT code, with the same PAW files. A threshold shift is the vacuum step of a blank, which is the same stack with a layer of HfO₂, less this stack's.", "check_against_measurements": "This method missed its check: for six elements, differences between mean shifts were 0.32 V off, where 0.25 was allowed and predicting no change gives 0.44. That supports a large change's direction, and not its size. The other quantities are unchecked. No measured shift was compared for Ge. No measured shift was compared for In.", "limits": "There is no silicon channel, gate metal or fixed charge, and the layer was put at the interface by hand. The potentials have no explicit long-range electrostatics. PET-MAD's energies favour large dipoles more than r²SCAN's do, so it probably exaggerates differences between layers. The slab's free faces can set its gap. The melt's height is fixed by an assumed volume for each oxide, which the added thickness mostly repeats.", "note": "This is one small glass. Its step scatters from glass to glass by 0.6 to 1.2 V, depending on the layer, so only the mean of many is a prediction. A state's shares are as the DFT code divides it among the atoms, and another division would give other shares.", "zero_of_the_shifts": "The blank only adds HfO₂ to HfO₂, which should shift nothing, yet its vacuum step lies 0.26 ± 0.05 V from that of the stack with no layer, for an unknown cause. So the zero of these shifts is unsure by about that much, and those from the blank were mostly more negative than the measured ones. This layer's mean shift is negative from the blank and positive from the stack with no layer, so the calculation doesn't show which way it moves a threshold.", "threshold_shift_of_all_cells_V": {"mean": -0.107, "standard_error": 0.071, "cells": 124, "mean_from_the_stack_with_no_layer": 0.168}, "r2SCAN": {"vacuum_step_hafnia_less_silica_eV": -1.815, "slab_gap_eV": 3.062, "highest_filled_state_shares": {"O": 0.96, "Si": 0.03, "Hf": 0.01, "Ge": 0.01, "In": 0.0}, "lowest_empty_state_shares": {"O": 0.53, "Si": 0.01, "Hf": 0.17, "Ge": 0.07, "In": 0.22}, "threshold_shift_V": 0.864, "largest_force_left_eV_per_angstrom": 0.066, "dopants": {"Ge": {"effective_coordination_number": 3.94, "oxygen_bond_angstrom": 1.749, "share_of_its_oxygens_on_Si": 0.2, "share_of_its_oxygens_on_Hf": 0.55}, "In": {"effective_coordination_number": 5.34, "oxygen_bond_angstrom": 2.182, "share_of_its_oxygens_on_Si": 0.2, "share_of_its_oxygens_on_Hf": 0.8}}, "Si_O_Si_bridges": 44, "oxygens_on_one_Si": 8, "O_O_bonds": 0}, "structure_from_the_learned_potentials": {"cell_angstrom": [10.5, 10.5, 29.0], "elements": "O O O O Si O O Si O O O Si O O Si O O Si O O O O O O O O O O Si O Si O Si O O Si O Si O O O O Si O Si O O Si O O Si Si Si O O Si O O O O O Si Si O Si Si O Si Si Si O O O O O O O O O O Hf Hf Hf Hf Hf O Hf O O Hf Hf O O O O O O O O Hf O O O Hf Hf O Hf O O Hf Hf O Hf O O Hf O O O O O O Hf O O Hf Hf Hf O O Hf Hf Hf O Hf O O O O O O O O O O O O Ge In O O Ge O Ge O O Ge In O O O O Ge O O O Ge", "tags": "01000010101100001000110010110110011101110110101010101000111111100011011021212121222121112212122222112212122111122221211112211211211122221111122111111111111111111111111", "positions_angstrom": [[1.927, 1.31, 7.61], [5.83, 0.76, 12.01], [3.949, 4.829, 5.839], [0.362, 1.265, 5.489], [1.901, 1.433, 5.977], [4.692, 8.739, 5.355], [6.025, 6.498, 12.09], [2.369, 4.428, 5.969], [0.525, 3.665, 11.92], [0.579, 6.617, 7.413], [9.618, 5.469, 14.6], [4.628, 5.852, 12.619], [9.398, 4.539, 7.19], [5.057, 4.369, 8.04], [8.849, 8.543, 6.034], [2.846, 0.21, 5.463], [9.965, 10.355, 15.71], [0.757, 1.27, 8.726], [10.086, 7.746, 5.313], [2.122, 8.178, 5.834], [9.618, 1.402, 11.668], [8.5, 6.162, 12.078], [7.41, 8.107, 5.402], [7.438, 3.297, 8.415], [5.294, 3.061, 10.146], [5.612, 6.641, 6.648], [4.664, 7.992, 9.604], [3.589, 6.857, 11.897], [5.364, 5.053, 6.609], [9.68, 3.359, 16.131], [3.96, 3.261, 11.045], [6.166, 9.104, 7.473], [8.04, 3.655, 6.938], [2.687, 4.049, 10.408], [0.286, 4.999, 9.548], [8.764, 8.436, 9.239], [9.86, 1.13, 7.922], [10.302, 2.433, 12.727], [3.55, 1.692, 11.245], [0.721, 2.492, 9.688], [2.357, 2.89, 5.415], [8.62, 9.932, 9.946], [7.255, 6.352, 11.03], [6.804, 4.389, 6.128], [1.075, 3.863, 10.416], [1.598, 4.3, 7.424], [4.768, 3.299, 15.437], [5.981, 8.136, 6.165], [6.905, 1.515, 14.78], [1.528, 5.65, 5.214], [4.616, 0.426, 11.051], [9.491, 1.085, 6.335], [6.178, 3.97, 9.174], [8.904, 10.156, 5.883], [3.611, 9.394, 7.661], [0.962, 7.053, 5.895], [4.416, 4.276, 12.262], [10.237, 7.956, 9.667], [7.611, 7.538, 9.975], [1.049, 10.364, 9.464], [6.863, 5.12, 10.077], [9.16, 10.342, 11.476], [3.616, 8.121, 10.874], [8.875, 8.168, 7.609], [4.966, 9.235, 8.552], [0.256, 5.11, 7.928], [2.106, 8.141, 10.364], [8.928, 4.015, 14.809], [3.306, 9.262, 6.061], [0.779, 9.012, 10.303], [5.074, 0.066, 9.502], [8.444, 2.309, 6.115], [2.597, 6.578, 23.724], [2.486, 0.1, 19.974], [2.593, 1.329, 23.727], [4.422, 0.186, 18.217], [6.095, 9.018, 23.782], [4.297, 3.338, 18.327], [4.342, 1.369, 21.772], [6.965, 2.722, 17.409], [9.596, 5.207, 22.252], [4.345, 2.622, 23.357], [0.846, 7.871, 23.354], [9.669, 4.191, 18.055], [7.844, 7.871, 23.354], [2.857, 5.197, 16.495], [0.725, 6.724, 19.765], [8.009, 5.241, 18.082], [7.844, 1.371, 21.772], [0.845, 2.621, 23.355], [0.731, 1.453, 19.652], [2.596, 9.019, 23.786], [9.722, 8.054, 13.641], [0.847, 4.093, 21.966], [0.841, 1.37, 21.77], [2.596, 3.77, 23.784], [9.594, 6.575, 23.724], [7.842, 6.621, 21.77], [2.953, 8.56, 16.307], [2.579, 9.868, 18.027], [6.093, 6.578, 23.724], [9.595, 3.767, 23.778], [1.977, 7.907, 18.528], [2.598, 10.457, 22.258], [1.837, 6.97, 16.758], [6.095, 1.329, 23.727], [6.095, 5.208, 22.253], [1.012, 2.809, 17.835], [9.684, 5.405, 20.064], [7.866, 6.776, 19.576], [4.421, 1.67, 19.707], [7.845, 9.344, 21.966], [6.095, 10.458, 22.257], [9.596, 9.015, 23.778], [6.096, 3.769, 23.781], [6.164, 9.428, 18.403], [4.343, 6.619, 21.767], [9.689, 7.952, 19.337], [6.347, 5.424, 20.084], [9.41, 2.705, 19.325], [7.395, 9.382, 15.187], [4.345, 4.092, 21.967], [4.345, 7.87, 23.354], [9.577, 0.333, 20.2], [2.472, 0.544, 16.193], [7.846, 2.622, 23.355], [6.518, 10.471, 13.714], [7.817, 1.415, 19.687], [4.345, 9.342, 21.968], [2.362, 5.388, 19.996], [2.482, 4.08, 18.511], [6.142, 4.295, 18.486], [9.597, 10.457, 22.255], [0.849, 9.344, 21.968], [2.596, 5.207, 22.254], [7.845, 4.094, 21.965], [6.06, 0.243, 20.125], [7.198, 6.782, 14.705], [4.595, 9.978, 14.332], [6.197, 2.711, 19.881], [0.789, 1.845, 13.865], [9.595, 1.325, 23.727], [0.844, 6.618, 21.77], [0.73, 5.569, 17.938], [3.901, 9.547, 11.586], [9.045, 3.098, 13.516], [5.483, 5.517, 17.002], [3.061, 9.833, 14.998], [9.482, 9.334, 17.669], [0.202, 7.891, 16.17], [4.406, 5.979, 14.247], [6.899, 7.955, 15.98], [7.879, 7.93, 17.502], [8.673, 6.683, 13.738], [0.688, 0.11, 18.085], [2.495, 2.61, 19.905], [6.454, 2.832, 15.728], [0.63, 1.649, 15.893], [8.098, 9.956, 12.594], [7.823, 0.071, 18.166], [7.362, 4.207, 15.126], [6.44, 8.097, 19.738], [4.473, 5.008, 15.701], [0.076, 9.527, 11.673], [1.681, 9.298, 14.04], [5.438, 8.367, 16.844], [0.092, 9.025, 14.747]]}, "structure_after_r2SCAN": {"cell_angstrom": [10.5, 10.5, 29.0], "elements": "O O O O Si O O Si O O O Si O O Si O O Si O O O O O O O O O O Si O Si O Si O O Si O Si O O O O Si O Si O O Si O O Si Si Si O O Si O O O O O Si Si O Si Si O Si Si Si O O O O O O O O O O Hf Hf Hf Hf Hf O Hf O O Hf Hf O O O O O O O O Hf O O O Hf Hf O Hf O O Hf Hf O Hf O O Hf O O O O O O Hf O O Hf Hf Hf O O Hf Hf Hf O Hf O O O O O O O O O O O O Ge In O O Ge O Ge O O Ge In O O O O Ge O O O Ge", "tags": "01000010101100001000110010110110011101110110101010101000111111100011011021212121222121112212122222112212122111122221211112211211211122221111122111111111111111111111111", "positions_angstrom": [[1.927, 1.31, 7.61], [5.889, 0.656, 11.982], [3.949, 4.829, 5.839], [0.362, 1.265, 5.489], [1.901, 1.433, 5.977], [4.692, 8.739, 5.355], [6.077, 6.527, 12.064], [2.369, 4.428, 5.969], [0.656, 3.645, 11.904], [0.579, 6.617, 7.413], [9.788, 5.374, 14.498], [4.688, 5.86, 12.584], [9.398, 4.539, 7.19], [5.057, 4.369, 8.04], [8.849, 8.543, 6.034], [2.846, 0.21, 5.463], [10.115, 10.248, 15.597], [0.757, 1.27, 8.726], [10.086, 7.746, 5.313], [2.122, 8.178, 5.834], [9.769, 1.362, 11.596], [8.542, 6.041, 12.014], [7.41, 8.107, 5.402], [7.438, 3.297, 8.415], [5.341, 3.03, 10.134], [5.612, 6.641, 6.648], [4.713, 7.989, 9.608], [3.627, 6.868, 11.902], [5.364, 5.053, 6.609], [9.89, 3.263, 16.051], [4.011, 3.258, 11.024], [6.166, 9.104, 7.473], [8.04, 3.655, 6.938], [2.757, 4.05, 10.355], [0.316, 5.003, 9.551], [8.805, 8.429, 9.229], [9.86, 1.13, 7.922], [10.474, 2.361, 12.665], [3.61, 1.7, 11.286], [0.77, 2.508, 9.663], [2.357, 2.89, 5.415], [8.687, 9.924, 9.925], [7.294, 6.334, 10.997], [6.804, 4.389, 6.128], [1.144, 3.871, 10.383], [1.598, 4.3, 7.424], [4.967, 3.214, 15.299], [5.981, 8.136, 6.165], [7.063, 1.407, 14.696], [1.528, 5.65, 5.214], [4.636, 0.41, 11.047], [9.491, 1.085, 6.335], [6.181, 3.967, 9.157], [8.904, 10.156, 5.883], [3.611, 9.394, 7.661], [0.962, 7.053, 5.895], [4.475, 4.289, 12.222], [10.273, 7.932, 9.644], [7.661, 7.545, 9.988], [1.067, 10.359, 9.452], [6.842, 5.146, 10.029], [9.27, 10.319, 11.435], [3.64, 8.111, 10.851], [8.875, 8.168, 7.609], [4.966, 9.235, 8.552], [0.256, 5.11, 7.928], [2.152, 8.094, 10.284], [9.12, 3.917, 14.746], [3.306, 9.262, 6.061], [0.835, 8.98, 10.257], [5.066, 0.072, 9.49], [8.444, 2.309, 6.115], [2.819, 6.436, 23.6], [2.675, -0.054, 19.846], [2.815, 1.186, 23.603], [4.619, 0.047, 18.109], [6.317, 8.876, 23.659], [4.507, 3.206, 18.224], [4.564, 1.226, 21.649], [7.173, 2.592, 17.305], [9.817, 5.064, 22.128], [4.567, 2.479, 23.233], [1.068, 7.728, 23.23], [9.871, 4.068, 17.985], [8.066, 7.729, 23.23], [3.056, 5.06, 16.431], [0.946, 6.592, 19.64], [8.215, 5.105, 17.982], [8.066, 1.228, 21.648], [1.067, 2.478, 23.231], [0.948, 1.292, 19.528], [2.818, 8.876, 23.662], [9.795, 7.951, 13.54], [1.068, 3.95, 21.842], [1.063, 1.227, 21.647], [2.817, 3.627, 23.66], [9.816, 6.433, 23.601], [8.064, 6.478, 21.646], [3.086, 8.413, 16.141], [2.787, 9.715, 17.885], [6.315, 6.435, 23.6], [9.817, 3.624, 23.654], [2.181, 7.758, 18.383], [2.819, 10.314, 22.134], [1.992, 6.828, 16.615], [6.317, 1.186, 23.603], [6.317, 5.065, 22.13], [1.211, 2.67, 17.745], [9.908, 5.263, 19.947], [8.07, 6.65, 19.462], [4.637, 1.541, 19.586], [8.066, 9.201, 21.843], [6.317, 10.315, 22.133], [9.818, 8.873, 23.654], [6.318, 3.626, 23.657], [6.37, 9.287, 18.308], [4.565, 6.476, 21.644], [9.901, 7.807, 19.214], [6.561, 5.296, 19.972], [9.619, 2.56, 19.23], [7.474, 9.237, 15.136], [4.567, 3.949, 21.843], [4.566, 7.727, 23.23], [9.796, 0.18, 20.072], [2.655, 0.415, 16.061], [8.067, 2.479, 23.231], [6.636, 10.364, 13.656], [8.032, 1.276, 19.566], [4.567, 9.199, 21.844], [2.567, 5.243, 19.888], [2.687, 3.936, 18.406], [6.35, 4.162, 18.38], [9.818, 10.314, 22.131], [1.071, 9.201, 21.844], [2.817, 5.064, 22.13], [8.066, 3.951, 21.842], [6.273, 0.111, 20.005], [7.318, 6.633, 14.634], [4.732, 9.807, 14.232], [6.414, 2.577, 19.773], [0.989, 1.752, 13.766], [9.817, 1.182, 23.603], [1.066, 6.475, 21.646], [0.929, 5.438, 17.823], [3.863, 9.551, 11.556], [9.214, 2.975, 13.477], [5.709, 5.384, 16.888], [3.18, 9.695, 14.852], [9.673, 9.193, 17.548], [0.352, 7.773, 16.052], [4.5, 5.95, 14.217], [7.0, 7.789, 15.912], [8.039, 7.795, 17.404], [8.784, 6.558, 13.662], [0.898, -0.035, 17.947], [2.715, 2.464, 19.798], [6.643, 2.735, 15.633], [0.814, 1.522, 15.79], [8.229, 9.926, 12.563], [8.027, -0.07, 18.052], [7.56, 4.108, 15.064], [6.673, 7.986, 19.666], [4.651, 4.909, 15.613], [0.165, 9.477, 11.648], [1.788, 9.184, 13.911], [5.557, 8.177, 16.821], [0.205, 8.91, 14.623]]}, "run_times": ["melt and quench of 2 cells with the learned potential PET-MAD, 64 runs (167 atoms): 2,345 to 8,513 s each on 4 vCPUs (AMD EPYC, Intel Xeon).", "r²SCAN relaxation, 126 runs (167 atoms): 116 to 744 s each on 16 vCPUs (AMD EPYC, Intel Xeon).", "HSE06 single point, 4 runs (167 atoms): 436 to 985 s each on 16 vCPUs (AMD EPYC, Intel Xeon).", "r²SCAN relaxation (167 atoms): 988 s on 16 vCPUs (Intel Xeon)."]}